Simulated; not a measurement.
{"formula": "Co3CdN", "space_group": "Pm-3m", "property": "surface energy and work function", "of": {"face": "(1 0 0)", "terminations": ["CoCd, with Co2N at 1.91 Å beneath it as cut", "Co2N, with CoCd at 1.91 Å beneath it as cut"]}, "method": {"name": "r²SCAN on a slab", "program": "dft", "known_error": "In our r²SCAN tests on four faces of Fe and Ni, work functions were 0.25 to 1.0 eV too low, and Fe's mean surface energy matched measurement; other magnets' are untested."}, "notes": ["The slab was started in the crystal's magnetic order, and no other was tried at the face.", "The surface stress is rough: in our test on one face of a metal, it went from 0.8 to 1.9 N/m with the mesh and the thickness.", "The moments are sizes, for each element's outermost atoms, however deep those lie. Each is within a sphere whose radius is about 0.4 of its atom's shortest bond, so a change in that bond at the face changes the value by that alone.", "The cut breaks 27.4 Co–Cd (2.70 Å), 27.4 Co–Co (2.70 Å) and 6.8 Co–N (1.91 Å) bonds per nm², for the two new faces together.", "The slab's two sides differ, so its energy and stress are their means, and any pair of numbers is in the order of the terminations.", "The slab is bare and stoichiometric. A learned potential (PET-OMat) chose its cut and starting positions, from which r²SCAN relaxed it, with its middle held. A reconstruction may have been missed, and no other thickness was tried.", "The remaining notes are on the crystal's structure and ground state.", "r²SCAN can give a metal moments that are too large, or that the real one lacks, and can choose the wrong order.", "r²SCAN puts the magnetic metals Cr, Fe and Co too low in energy beside many of their compounds, so this crystal's energy above the hull may be too high."], "values": {"mean_surface_energy_J_per_m2": 1.54, "work_function_eV": [4.73, 4.25], "mean_tensile_surface_stress_averaged_over_directions_N_per_m": 3.3, "outer_atoms_move_out_from_slab_middle_A": [{"Co": -0.1, "Cd": 0.3}, {"Co": -0.04, "N": 0.02}], "moment_within_spheres_of_topmost_atoms_μB": [{"Co": 1.53}, {"Co": 1.58}], "their_moment_within_spheres_in_the_crystal_μB": [{"Co": 1.25}, {"Co": 1.25}]}, "structure": {"cell": {"a": 3.822}, "sites": [["Co", "3c", 0, 0.5, 0.5], ["Cd", "1a", 0, 0, 0], ["N", "1b", 0.5, 0.5, 0.5]], "relaxed_in": "r²SCAN", "starting_structure": "a measured one from the Crystallography Open Database", "slab": {"atoms": 15, "thickness_A": 11.5, "surface_cell": {"a": 3.82, "b": 3.82, "gamma": 90.0}}}, "ground_state": {"method": "r²SCAN", "program": "dft", "energy_above_hull_meV_per_atom": 77, "magnetic_order": "ferromagnetic"}, "run_times": {"this_property": ["The learned potential PET-OMat, first guess at the structure, which DFT may not use (5 atoms): 8 s on 4 vCPUs (AMD EPYC).", "The learned potential PET-OMat, screening and relaxations of candidate slabs, 3 runs (at most 96 atoms): from 29 s (1 face) to 2.3 min (7 faces) on 16 vCPUs (AMD EPYC), summing to 3.4 min.", "r²SCAN relaxation in a fixed cell (15 atoms, 100 k-points, spin-polarised, cell with vacuum, 6 steps): 2.4 min on 4 vCPUs (Intel Xeon 6975P-C).", "r²SCAN relaxation in a fixed cell, 4 runs (spin-polarised, cell with vacuum): from 1.8 min (40 atoms, 35 k-points, 6 steps) to 7.1 min (50 atoms, 28 k-points, 9 steps) on 16 vCPUs (Intel Xeon), summing to 13 min.", "r²SCAN single point, 7 runs (spin-polarised): from 35 s (5 atoms, 3,825 k-points) to 6.6 min (40 atoms, 80 k-points, cell with vacuum) on 4 vCPUs, summing to 20 min.", "r²SCAN single point, 3 runs (spin-polarised, cell with vacuum): from 88 s (25 atoms, 100 k-points) to 4.5 min (50 atoms, 60 k-points) on 16 vCPUs, summing to 9.2 min.", "Together these used 8.4 vCPU-hours.", "These runs were for 5 cuts of its faces together."]}}